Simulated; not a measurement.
{"material": "amorphous Nb₃₁Hf₃₀La₂₆Y₁₃ oxide", "family": "amorphous high-κ oxides", "design": {"base": "La", "second": "Nb", "second_percent": 31, "third": "Y", "third_percent": 13, "fourth": "Hf", "fourth_percent": 30, "nitrogen": 0}, "nominal_atomic_percent": {"Hf": 10.14, "La": 8.78, "Nb": 10.47, "O": 66.22, "Y": 4.39}, "method": "The learned potential PET-MAD-S 1.6 cooled 6 melts of about 101 atoms (starting temperature 4100 to 4500 K) at 89 to 99 K/ps, with its pressure corrected to DFT's, to 45% of their starting temperature, and then to 300 K in a few ps. r²SCAN+rVV10 then relaxed each glass's atoms and volume at 0 K. Springs kept the hot anions from pairing. So fast a quench leaves more disorder than a real glass has, and the composition may really crystallise or unmix. VASP then calculated the cells in r²SCAN+rVV10 at one k-point, without spin. A cell counts as relaxed if no force is over 0.15 eV/Å. A learned potential proposes how the ions follow a strain or a field, and directions in which it slides are pinned. That can leave one cell's modulus a fifth too high. The moduli are Voigt's averages, an upper bound. Neighbours are counted within 1.32 times the cation's usual distance to its three nearest anions, and their means are over the cations. The mean bond length averages each kind of bond's median. The formation energy is from the elements' crystals and molecules, whose runs had their own cutoff and k-meshes, with no correction. The electrons' responses are plain r²SCAN's. The spectrum is of independent electrons on a finer mesh, with the empty bands raised by HSE06's shift. Tauc's line is fitted where α is 30,000 to 200,000 per cm, and no gap is given where it ends well below the cells' lowest transitions. The index is at 633 nm, from ε∞ in a finite field, with that spectrum's dispersion.", "check_against_measurements": {"summary": "Against measurements on dense films and bulk glasses of oxides and oxynitrides, this method's mean error, and its root-mean-square error in a change, were: density 1% low and 5% (45 cases); Young's modulus 18% low and 21% (29 cases); index 1% high and 3% (34 cases); dielectric constant κ 3% low and 37% (76 cases); Tauc gap 13% low and 23% (31 cases, and 1 with no value). Over amorphous materials of all sorts, they were 1% high and 2% for 50 bond lengths, and 1% high and 13% for 53 coordination numbers. No formation energy or thermal conductivity was compared.", "properties": {"density": {"bar": "met", "least_change_taken_as_resolved": "12%"}, "Young's modulus": {"bar": "missed, with an error in a change of 21% (23% among films), against a bar of 11% and 64% for predicting no change", "least_change_taken_as_resolved": "26%"}, "refractive index": {"bar": "missed, with an error in a change of 4.1% among films, against a bar of 3.5% and 19% for predicting no change", "least_change_taken_as_resolved": "7%"}, "dielectric constant κ": {"bar": "missed, with an error in a change of 37% (45% among films), against a bar of 15% and 90% for predicting no change", "least_change_taken_as_resolved": "57%"}, "Tauc gap": {"bar": "missed, with an error in a change of 23%, against a bar of 9% and 39% for predicting no change", "least_change_taken_as_resolved": "26%"}, "mean bond length": {"bar": "missed, with an error in a change of 2.7% among films, against a bar of 2% and 22% for predicting no change", "least_change_taken_as_resolved": "4%"}, "mean coordination number": {"bar": "missed, with an error in a change of 13% (15% among films), against a bar of 10% and 69% for predicting no change", "least_change_taken_as_resolved": "17%"}}}, "density_g_per_cm3": {"mean": 6.574, "standard_error": 0.026, "cells": 6}, "youngs_modulus_gpa": {"mean": 98.951, "standard_error": 4.748, "cells": 6}, "refractive_index": {"mean": 2.094, "standard_error": 0.006, "cells": 4}, "static_dielectric_constant": {"mean": 21.595, "standard_error": 0.506, "cells": 4}, "tauc_gap_ev": {"mean": 4.712, "standard_error": 0.02, "cells": 4}, "mean_coordination": {"mean": 6.546, "standard_error": 0.043, "cells": 6}, "mean_bond_length_angstrom": {"mean": 2.223, "standard_error": 0.005, "cells": 6}, "formation_energy_ev_per_atom": {"mean": -3.503, "standard_error": 0.009, "cells": 6}, "reuss_lower_bound_on_youngs_modulus_gpa": 84.193, "neighbours": {"Hf": {"O": {"number": 6.164, "median_distance_angstrom": 2.09}}, "La": {"O": {"number": 7.792, "median_distance_angstrom": 2.527}}, "Nb": {"O": {"number": 5.672, "median_distance_angstrom": 1.965}}, "O": {"Hf": {"number": 0.935, "median_distance_angstrom": 2.09}, "La": {"number": 1.027, "median_distance_angstrom": 2.527}, "Nb": {"number": 0.903, "median_distance_angstrom": 1.965}, "Y": {"number": 0.473, "median_distance_angstrom": 2.318}}, "Y": {"O": {"number": 7.037, "median_distance_angstrom": 2.318}}}, "spectrum": {"note": "Near and below the gap it includes the defect states that so fast a quench leaves.", "photon_energy_ev": [3.7, 4.2, 4.7, 5.2, 5.7, 6.2, 6.7, 7.2, 7.7], "epsilon_2": [0.0, 0.001, 0.046, 0.465, 1.713, 3.148, 3.832, 4.281, 4.526]}, "notes_on_the_results": {"remarks": ["HSE06's highest filled and lowest empty levels at Γ, which may be a defect's, lie 4.35, 4.62, 4.68, 4.61 eV apart in the cells. It puts the six levels on each side of the gap 1.10 eV further apart, on average, than r²SCAN does.", "Tauc's line is fitted to the cells' mean r²SCAN spectrum of independent electrons, raised by that much, where α is 30,000 to 200,000 cm⁻¹. α first reaches 10,000 cm⁻¹ at 4.85 eV and 100,000 cm⁻¹ at 5.45 eV.", "The cells' own indices are 2.098, 2.100, 2.103, 2.076, and those cells' mean density is 6.544 g/cm³."]}, "run_times": ["melt and quench on the learned potential PET-MAD-S 1.6 (with VASP's single points, to correct its pressure), 6 runs (100 to 103 atoms): 6,245 to 8,738 s each on 4 vCPUs (AMD EPYC, Intel Xeon).", "r²SCAN+rVV10 relaxation in VASP, 6 runs (100 to 103 atoms): 887 to 2,274 s each on 16 vCPUs (AMD EPYC, Intel Xeon).", "r²SCAN response to a field in VASP, 4 runs (100 to 103 atoms): 2,128 to 4,144 s each on 16 vCPUs (AMD EPYC, Intel Xeon).", "r²SCAN+rVV10 force constants in VASP, 4 runs (100 to 103 atoms): 639 to 1,722 s each on 16 vCPUs (AMD EPYC).", "r²SCAN+rVV10 elastic constants in VASP, 6 runs (100 to 103 atoms): 1,444 to 3,442 s each on 16 vCPUs (AMD EPYC, Intel Xeon).", "HSE06 levels in VASP, 4 runs (100 to 103 atoms): 380 to 704 s each on 16 vCPUs (AMD EPYC).", "r²SCAN optical spectrum in VASP, 4 runs (100 to 103 atoms): 746 to 1,537 s each on 16 vCPUs (AMD EPYC, Intel Xeon)."]}